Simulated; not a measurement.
{"formula": "Ba8In8O19", "space_group": "Cm", "property": "point defect", "of": {"defect": "C on O's site", "site": ["O", "4b", 0.2832, 0.39, 0.2181]}, "method": {"name": "r²SCAN supercell at one k-point, searched from several starting structures in PBEsol, relaxed in VASP, given its energies by single points in our DFT code, corrected for its size, and set against HSE06's band edges", "program": "VASP 6.6.1 for the supercells' structures, with our DFT code for their energies, our DFT code for the band edges and the permittivity, and pydefect 0.10.1 for the correction", "known_error": "Twenty-four acceptors' levels were 0.26 eV from measured ones on average, and mostly too deep; formation energies were 0.5 eV off for Schottky and Frenkel pairs, nearly all in halides, and a like calculation of neutral oxygen vacancies was 0.8 eV off. All those tests but the oxygen vacancies' had VASP's energies for the supercells, and not our DFT code's. The cells weren't relaxed again in our DFT code, which would usually change the energies only slightly. A capture's relaxation and emission peak are more sensitive to that."}, "notes": ["The remaining notes are on the crystal's structure and ground state.", "The gap of an oxide of Zn, Cd, In or tetravalent Sn in r²SCAN is often half the real one."], "caution": "Some of these results are doubtful; see the notes after them.", "values": {"host_band_gap_eV": 2.51, "stable_charges": [4, 3, 2, 1, 0, -2], "transition_levels": [{"charges": "+4/+3", "above_valence_band_eV": 0.46, "below_conduction_band_eV": 2.05}, {"charges": "+3/+2", "above_valence_band_eV": 1.03, "below_conduction_band_eV": 1.48}, {"charges": "+2/+1", "above_valence_band_eV": 1.61, "below_conduction_band_eV": 0.9}, {"charges": "+1/0", "above_valence_band_eV": 2.0, "below_conduction_band_eV": 0.51}, {"charges": "0/-2", "above_valence_band_eV": 2.1, "below_conduction_band_eV": 0.42}], "formation_energy_with_fermi_level_at_valence_band_top_eV": {"+4": -0.39, "+3": 0.07, "+2": null, "+1": 2.71, "0": 4.72, "-1": 6.99, "-2": 8.91}, "formation_energy_with_fermi_level_in_mid_gap_eV": 3.62, "growth_for_these_energies": {"favours_the_defect": "most", "chemical_potentials_from_elements_at_0_K_eV": {"C": -0.25, "O": -3.16}, "in_equilibrium_with": ["the phases into which the crystal would decompose, in its place", "solid BaIn₇ (structure by analogy)", "solid Ba₃In₂O₆ from the Materials Project", "solid BaIn₂O₄ from OQMD", "solid BaCO₃ from the Materials Project"]}, "unpaired_electrons": {"+4": 0, "+3": 1, "+2": null, "+1": 1, "0": null, "-2": 0}}, "structure": {"cell": {"a": 8.632, "b": 16.593, "c": 8.498, "beta": 91.66}, "sites": [["Ba", "4b", 0, 0.1372, 0], ["Ba", "4b", -0.0008, 0.36, 0.5024], ["Ba", "4b", 0.0183, 0.3614, 0.9884], ["Ba", "4b", 0.0235, 0.1454, 0.4871], ["In", "2a", 0.2398, 0, 0.7801], ["In", "2a", 0.3007, 0, 0.2261], ["In", "2a", 0.7503, 0, 0.3308], ["In", "2a", 0.8013, 0, 0.6852], ["In", "4b", 0.2585, 0.2526, 0.2419], ["In", "4b", 0.2576, 0.2527, 0.7441], ["O", "2a", 0.0053, 0, 0.8278], ["O", "2a", 0.365, 0, 0.9926], ["O", "2a", 0.5077, 0, 0.3554], ["O", "4b", 0.0074, 0.2412, 0.7469], ["O", "4b", 0.008, 0.2595, 0.2471], ["O", "4b", 0.2162, 0.1133, 0.2605], ["O", "4b", 0.2198, 0.3883, 0.7602], ["O", "4b", 0.2604, 0.2583, 0.4926], ["O", "4b", 0.2619, 0.243, 0.9933], ["O", "4b", 0.275, 0.1144, 0.702], ["O", "4b", 0.2832, 0.39, 0.2181]], "relaxed_in": "r²SCAN", "starting_structure": "a calculated one from the Materials Project"}, "ground_state": {"method": "r²SCAN", "program": "our DFT code", "energy_above_hull_meV_per_atom": 15, "magnetic_order": "none"}, "notes_on_the_results": {"notes": ["Charges from +4 to −2 were calculated, in a supercell of 105 atoms whose images lie 12.3 Å apart. There, at one mean-value k-point, away from Γ, VASP relaxed 29 defect structures with PBEsol, and then, with r²SCAN, the best at each charge that the defect held. A relaxation stops, often at its first step in the second functional, once it is predicted to gain under 4 meV more in the first or 8 meV in the second, and that gain is counted. One that runs out of steps may have up to 50 meV left. The size correction (after Kumagai and Oba) uses a static permittivity of 13.6 to 19.7 by axis. Of three sites it is on the one that is lowest at a charge of −2, by 0.14 and 0.95 eV in PBEsol. Its other charges were started only there, and on another site its levels may differ. Of the eleven sites that O has, only three were calculated.", "Aligned by the mean electrostatic potential, HSE06's valence-band top lies 0.45 eV below r²SCAN's, and its conduction-band bottom 0.21 eV above r²SCAN's, whose gap is 1.85 eV with the supercell's settings. Unless it is said below, a deep level stays put while those edges move, so its depth changes by that edge's shift.", "The formation energies and levels are from single points in our DFT code with r²SCAN, at the same k-point, on the structures that VASP relaxed: the perfect cell's and the defect's at charges of +4, +3, +2, +1, 0, −1 and −2. The elements' energies are our DFT code's too, as the chemical potentials are. The structures, the spins, the orbitals that decide which states count and the relaxation that follows a capture are VASP's. So are r²SCAN's own gap and band edges above, and the energy by which the perfect crystal traps a carrier, which therefore compares only roughly with the energies here.", "The level (0/−2) takes more than one electron at once (negative U), and there the charge −1 lies 0.18 eV higher.", "At a charge of −2, it has 2 In at 2.04 to 2.23 Å, where O had 2 In at 2.08 to 2.30 Å. At a charge of 0, with two unpaired electrons and 56% of the atoms' spin on one C and one O, it has 1 O at 1.30 Å and 1 In at 2.22 Å, where O had 2 In at 2.08 to 2.30 Å (of which 1 In is now 2.57 Å away), and lies 0.4 Å off the site, and one O atom has moved 3.4 Å off its site. At a charge of +1, with one unpaired electron and 65% of the atoms' spin on one C and one O, it has 1 O at 1.26 Å and 1 In at 2.27 Å, where O had 2 In at 2.08 to 2.30 Å (of which 1 In is now 2.62 Å away), and lies 0.4 Å off the site, and one O atom has moved 3.4 Å off its site. At a charge of +2, it has 1 O at 1.24 Å, where O had 2 In at 2.08 to 2.30 Å (of which 2 In are now 2.32 to 2.52 Å away), and lies 0.3 Å off the site, and one O atom has moved 3.3 Å off its site. At a charge of +3, with one unpaired electron and 53% of the atoms' spin on one O and one C, it has 1 O at 1.22 Å, where O had 2 In at 2.08 to 2.30 Å (of which 2 In are now 2.40 to 2.62 Å away), and one O atom has moved 3.3 Å off its site.", "These energies put the crystal 15 meV per atom above its competing phases of other formulas, which is within the functional's error, so it is taken as level with them, which narrows the chemical potentials' range or fixes them.", "The spin isn't settled, since with no unpaired electrons the charge of 0 lies only about 0.10 eV higher than with two.", "O₂ is taken as no richer than at 1000 K and 1 bar, and all else is at 0 K. With the Fermi level near enough to the valence-band top its energy is below zero, so it would form until it had pushed the Fermi level back.", "The size correction reaches 1.7 eV, so the energy at a charge of +4 is less sure. By this method, the last hole at a charge of +4 is bound hardly more deeply, if at all, than one that traps itself in the perfect crystal, which gains 0.62 eV with its self-interaction avoided. So it may belong or pass to the host, and that charge may not be stable. Its structure at a charge of +4 isn't described here, and may differ by bonds that are broken or made. Each charge's spin was chosen at a k-point that splits degenerate levels, and in PBEsol unless another came close there, so a higher one may be the true one. Only the nearest neighbours are listed, so longer bonds may be left out. HSE06 often makes so wide a gap too narrow, by a few tenths of an eV or, in the widest, by over 2 eV, so levels may lie further from one edge or both than is given, and one just inside the true gap may be missed. The edges' error also passes into the formation energies of charged states, and of those with a shallow or localised carrier.", "With two or more holes, this defect may have a lower structure than the search found, since the atoms around it can then bond or move in more ways than were tried. So the values that this is likeliest to change aren't given, and the others are for the structures that were found."]}, "run_times": {"this_property": ["Our DFT code, r²SCAN single point, 9 runs: from 36 s (35 atoms, 16 k-points) to 6.8 min (105 atoms, 1 k-point, spin-polarised, charged cell) on 4 vCPUs, summing to 29 min.", "Our DFT code, HSE06 single point with band energies (35 atoms, 3×3×3 k-mesh, bands at 3 k-points): 5.3 min on 32 vCPUs (AMD EPYC).", "Our DFT code, r²SCAN single point with band energies (35 atoms, 32 k-points, bands at 4 k-points): 23 s on 16 vCPUs (AMD EPYC).", "Our DFT code, r²SCAN DFPT Γ-point phonons, permittivity and Born charges with their ground state (35 atoms, 32 k-points, further k-points of its own for the field's response): 4.5 min on 16 vCPUs (AMD EPYC).", "pydefect, finite-size charge corrections, 32 runs: 2 to 3 s each on 4 vCPUs (AMD EPYC), summing to 75 s.", "Its runs, timed or not, include those on the perfect crystal, and any on an element, but not those behind its hull of competing phases."]}}